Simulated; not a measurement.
{"formula": "Mg2TaWO6", "space_group": "R3", "property": "altermagnetism and spin splitting", "method": {"name": "r²SCAN+U (U = 3 eV on W)", "program": "dft", "known_error": "Its classing of a given order agreed with a second analysis for all 137 antiferromagnets in our tests, so it is as sure as the calculated order and structure."}, "notes": ["The values leave out spin–orbit coupling.", "The remaining notes are on the crystal's structure and ground state.", "The gap in r²SCAN+U may be too narrow, but a U on Mo or W can also open a gap in a crystal that is really a metal.", "The magnetic orders were compared without spin–orbit coupling, which is strong on W, and can change which is lowest.", "r²SCAN+U can choose the wrong magnetic order, or give one to a crystal that really has none."], "caution": "The crystal's structure or ground state is in some doubt; see the notes after the results.", "structure": {"cell": {"a": 5.23, "c": 14.097}, "sites": [["Mg", "3a", 0, 0, 0], ["Mg", "3a", 0, 0, 0.4964], ["Ta", "3a", 0, 0, 0.2049], ["W", "3a", 0, 0, 0.7041], ["O", "9b", 0.0282, 0.6885, 0.2732], ["O", "9b", 0.0404, 0.3709, 0.7778]], "relaxed_in": "r²SCAN+U (U = 3 eV on W)", "starting_structure": "a calculated one from the Alexandria database"}, "values": {"is_altermagnet": false, "largest_spin_moment_within_a_sphere_μB": 1.47}, "ground_state": {"method": "r²SCAN+U", "program": "dft", "energy_above_hull_meV_per_atom": 113, "magnetic_order": "antiferromagnetic"}, "notes_on_the_results": {"notes": ["In the calculated order, spins are parallel out to 5.23 Å, and opposed in all of the W–W pairs at 5.59 Å and in all at 7.65 Å. The real crystal's pattern can be another.", "It isn't an altermagnet, since a translation takes one spin's atoms to the other's, which makes the two spins' bands the same at every k-point. None of the orders that were searched is one.", "The remaining notes are on the crystal's structure and ground state.", "Learned potentials relaxed some other structures of this formula and put them higher, and DFT didn't calculate them, so one may still be lower.", "The lowest calculated mixture of competing phases rests on the fitted energy of W, with which that metal's compounds are usually off by 0.1 eV for each of its atoms, and seldom by over 0.3. Alloys and other metal-rich compounds of W are left out in r²SCAN+U, and one of them might lower the mixture."]}}